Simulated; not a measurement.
{"formula": "CaPt5Sb", "space_group": "R-3", "property": "optical response and colour of a metal", "method": {"name": "r²SCAN", "program": "dft", "known_error": "In our tests on 21 metals, its reflectance near 633 nm missed the measured one by 4 percentage points in the median, but by 19 to 28 in copper, TiN and AuAl₂, and in an earlier test by 38 in VN."}, "notes": ["The spectrum is that of independent particles, without local fields or spin–orbit coupling. The free electrons' damping isn't calculated, but taken as 0.1 eV. The transitions between bands are smeared by 0.1 eV, and their lifetimes, which would smooth peaks and dips, are left out.", "A reflectance is a flat surface's at normal incidence, and the colour is that of its mirror reflection in daylight. They and ε are means over polarisations. The film is free-standing and has that mean ε, and the sunlight is AM1.5G. The sphere is far smaller than the wavelength, and a value for a range is a mean over photon energy.", "The lowest plasmon is taken as the first energy at which ε₁ rises through zero with an ε₂ under 2, or under 5 if that zero is sharp."], "values": {"unscreened_plasma_energy_of_free_electrons_eV": 2.43, "polarisation_of_plasmon_and_onset": "none, as they are those of the mean ε", "lowest_plasmon_eV": null, "interband_onset_eV": null, "reflectance_percent": {"450 nm": 58, "550 nm": 58, "633 nm": 59, "650 nm": 59}, "permittivity_at_633_nm": {"ε1": -1.7, "ε2": 26}, "interband_ε2": {"0.5 eV": 73, "0.75 eV": 54, "1 eV": 46, "1.25 eV": 36, "1.5 eV": 33, "2 eV": 25, "3 eV": 14, "5 eV": 6.2}, "plasmonic_quality_−ε1/ε2_at_633_nm": 0.07, "colour_CIELAB": {"L*": 81, "a*": 1, "b*": 0, "C*": 1}, "sunlight_absorbed_by_an_opaque_piece_percent": 39, "daylight_through_a_10_nm_film_percent": 19, "width_of_hyperbolic_range_eV": 0.0, "absorption_of_a_small_sphere_in_water_um2_per_um3": {"400 to 700 nm": 14, "700 to 1350 nm": 4.1}, "mean_interband_ε2_from_800_to_2500_nm": 46}, "structure": {"cell": {"a": 5.364, "c": 30.865}, "sites": [["Ca", "3a", 0, 0, 0], ["Ca", "3b", 0, 0, 0.5], ["Pt", "6c", 0, 0, 0.1659], ["Pt", "6c", 0, 0, 0.3123], ["Pt", "18f", 0.0021, 0.4468, 0.5727], ["Sb", "6c", 0, 0, 0.3943]], "relaxed_in": "r²SCAN", "starting_structure": "a calculated one, made by putting other elements into a structure from the Materials Project or the Crystallography Open Database and relaxing it with the learned potential PET-OMat"}, "ground_state": {"method": "r²SCAN", "program": "dft", "energy_above_hull_meV_per_atom": 30, "magnetic_order": "none"}, "notes_on_the_results": {"notes": ["The free electrons' plasma energy is 2.43 eV (2.4 across c and 2.5 along c). The mean ε₁ first rises through zero at 0.64 eV, but with an ε₂ of 60 that is too damped to count as a plasmon. The mean ε has no plasmon up to 24 eV.", "The mean ε₂ of the transitions between bands is already over 1 at 0.3 eV, the lowest energy that is looked at, so no onset is given.", "At 633 nm, by axis, ε is 0.36 + 27i across c and −5.8 + 23i along c. Depending on the polarisation, it reflects 58% across c and 61% along c, a contrast of 3 points.", "The absorption of a small sphere of it in water has no strong, clear peak between 0.5 and 5 eV, but rises to 72 μm² per μm³ by 5 eV. The sphere's plasmon needs ε₁ near −3.5 and a small ε₂.", "From 5.25 eV to 8 eV, the highest that is looked at, ε₁ is negative for one polarisation and positive for another, and that is the widest of several such stretches. But to count as hyperbolic it has to be larger in size than ε₂ in both, and no such range is 0.05 eV wide. Within that stretch it comes nearest at 6.61 eV, where ε is −0.91 + 4.7i across c and 0.93 + 4.9i along c."]}, "run_times": {"this_property": ["r²SCAN single point with independent-particle optics (14 atoms, 256 k-points, 251 bands, k·p interpolation between the k-points): 59 s on 16 vCPUs (AMD EPYC)."]}}